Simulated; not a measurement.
{"formula": "Sr2IrTaO6", "space_group": "C2/m", "property": "effective masses", "method": {"name": "r²SCAN without spin–orbit coupling or phonons, as the bare bands' conductivity masses, averaged over each edge's carriers at 300 K", "program": "The DFT code and BoltzTraP2 26.3.1", "known_error": "We have no test on the edges of a gap that may lie between d levels, whose masses depend strongly on the functional."}, "notes": ["A carrier's mass is the harmonic mean over directions.", "The distance to the next band is the least at one k-point, among the states within 0.1 eV of the edge.", "Spin–orbit coupling on its heavy atoms can change the masses markedly.", "Coordinates of k are in the reciprocal axes of the conventional cell.", "The remaining notes are on the crystal's structure and ground state.", "In our tests on compounds of Rh, Ir, Pd, Pt or Au with oxygen or a halogen, the gap in r²SCAN was typically 30 to 50% narrower than HSE06's, which may itself be too wide.", "With spin–orbit coupling a gap in r²SCAN is usually too narrow, so it needn't be nearer the real one than the gap without."], "caution": "Some of these results are doubtful; see the notes after them.", "values": {"electron_mass_mₑ": 0.54, "electron_masses_by_direction_mₑ": {"normal to the bc plane": 0.32, "along c": 0.82, "along b": 0.84}, "electron_density_of_states_mass_mₑ": 1.7, "effective_density_of_conduction_states_at_300_K_per_cm3": 5.7e+19, "conduction_bottom_at": "Γ", "distance_to_the_next_conduction_band_eV": 0.17, "hole_mass_mₑ": 2.2, "hole_masses_by_direction_mₑ": {"along c": 1.7, "along b": 1.8, "normal to the bc plane": 4.8}, "hole_density_of_states_mass_mₑ": 7.3, "effective_density_of_valence_states_at_300_K_per_cm3": 5e+20, "valence_top_at": "zone-boundary point k = (0.5, 0.5, −0.5)", "distance_to_the_next_valence_band_eV": 0.01}, "structure": {"cell": {"a": 9.76, "b": 5.602, "c": 5.682, "beta": 125.62}, "sites": [["Sr", "4i", 0.2514, 0, 0.7546], ["Ir", "2a", 0, 0, 0], ["Ta", "2d", 0, 0.5, 0.5], ["O", "4i", 0.2545, 0, 0.3111], ["O", "8j", 0.0298, 0.2529, 0.7742]], "relaxed_in": "r²SCAN", "starting_structure": "a calculated one, made by putting other elements into a structure from the Materials Project or the Crystallography Open Database and relaxing it with the learned potential PET-OMat"}, "ground_state": {"method": "r²SCAN", "program": "dft", "energy_above_hull_meV_per_atom": 11, "magnetic_order": "none"}, "notes_on_the_results": {"notes": ["HSE06 puts the valence top at zone-boundary point k = (1, 0, 0), so the holes' masses may differ from these."]}, "run_times": {"this_property": ["r²SCAN single point with band energies (10 atoms, 4×4×4 k-mesh, bands at 121 k-points): 13 s on 4 vCPUs (AMD EPYC).", "r²SCAN single point with band energies, 4 runs (10 atoms, 4×4×4 k-mesh): from 9 s (bands at 266 k-points) to 13 s (bands at 320 k-points) on 16 vCPUs (AMD EPYC), summing to 46 s.", "BoltzTraP2, band interpolation and Boltzmann transport (10 atoms, 4 bands, 649 irreducible k-points): 9 s on 4 vCPUs (AMD EPYC).", "Together these used 14 vCPU-minutes."]}}